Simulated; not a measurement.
{"material": "Fm-3m HfB₁₂(111) on P-3m1 PtTe₂(0001)", "family": "joints between two conductors", "design": {"substrate": "PtTe2", "film": "HfB12", "fit": 1}, "method": "One abrupt interface between two stoichiometric slabs in vacuum, at 0 K, with the film strained to the substrate. Indices are on the axes of each space group's standard setting. Each crystal was relaxed beforehand in r²SCAN+rVV10 in VASP. The learned potential PET-MAD ranked its faces and endings, and with D3 chose the arrangement, and but for magnetic metals and some other magnets set the film's thinning and inner displacements and each slab's far face, which DFT holds as they are. r²SCAN+rVV10 in our DFT code (PAW, 480 eV, dipole correction) relaxed up to 6 Å on each side of the interface, and the same atoms of each slab alone, for up to three pairs of endings. The values are those of the pair with the highest work of separation less the cost of its two cuts, which is the potential's less what the bare slabs gain in DFT.", "check_against_measurements": {"summary": "The works were compared with published values for 30 pairs. The 6 pairs of solid elements, whose values rest on estimated surface energies, were 0.27 J/m² off (root mean square), but the 24 of a metal on a carbide, nitride or boride, mostly measured as liquid drops and then raised by 28% (the median by which the solid metals' calculated surface energies exceed their liquids' measured surface tensions), were 1.3 J/m² too high on average, and their differences hardly beat predicting none (1.15 against 1.26 J/m²). The work functions of 41 faces, nearly all of elements, were 0.31 eV off, and 0.11 eV too low on average. Works between other compounds, and the distance, are unchecked. About a fifth of the library was added after this comparison: most of its magnets, ordered alloys and semimetals, every crystal of over 24 atoms, and those with Pr, Nd or a noble gas.", "properties": {"work of separation": {"bar": "missed, with an error in a change of 1.18 J/m², against a bar of 0.45 and 1.44 for predicting no change", "least_change_taken_as_resolved": "1.45 J/m²"}, "contact potential": {"bar": "missed, with an error in a change of 0.41 eV, against a bar of 0.30 and 0.82 for predicting no change", "least_change_taken_as_resolved": "0.45 eV"}}}, "warnings": ["Nothing tests how far the two crystals would react in time, or whether this interface could be grown. Other faces, endings or oxygen contents can give very different values."], "substrate": {"formula": "PtTe2", "space_group": "P-3m1", "lattice_lengths_A": [4.042, 4.042, 5.304], "face": "(0001)", "cells_in_the_ending": 1, "outer_planes_before_relaxing": "Te, Pt at 1.4 Å, Te at 2.7 Å", "on_the_relaxed_bare_face": "each element's outermost atom lies at a depth of 0.0 Å for Te and 1.4 Å for Pt", "bare_work_function_eV": 4.48}, "film": {"formula": "HfB12", "space_group": "Fm-3m", "lattice_lengths_A": [7.364, 7.364, 7.364], "face": "(111)", "cells_in_the_ending": 1, "outer_planes_before_relaxing": "B₆, B₃ at 1.4 Å, Hf at 2.1 Å, B₃ at 2.8 Å", "on_the_relaxed_bare_face": "each element's outermost atom lies at a depth of 0.0 Å for B and 2.3 Å for Hf", "note": "The lattice lengths are the unstrained crystal's, and the bare levels the strained film's.", "bare_work_function_eV": 5.69}, "fit": "4 cells of HfB₁₂(111) on 7 of PtTe₂(0001), with [01-1] along [5-4-10], in 99.1 Å² and 219 atoms; the film is strained by +2.7% and +2.7% in the plane and −0.4% along its normal", "values": {"work_of_separation_J_per_m2": 0.94, "shortest_distance_across_A": 2.28, "contact_potential_eV": 1.2}, "standard_errors": {"work_of_separation_J_per_m2": 0.02, "contact_potential_eV": 0.24}, "definitions": {"work_of_separation_J_per_m2": "The energy to part the interface into two relaxed slabs, with the film still strained.", "shortest_distance_across_A": "The shortest distance between an atom of the substrate and one of the film.", "contact_potential_eV": "The film's work function less the substrate's, on the bare faces that join.", "standard_errors": "Rough allowances for tied endings, a field in a slab, charge in r²SCAN's bands or a semimetal's gap on the k-mesh. They aren't statistical, and leave out the method's own error."}, "search": ["the learned potential PET-MAD, with D3's dispersion, relaxed 32 placings of 2 pairs of endings, and has a work of separation of 1.10 J/m² for this one", "PtTe₂ ends, before relaxing and in one cell of its face, in Te, Pt at 1.4 Å, Te at 2.7 Å", "HfB₁₂ ends, before relaxing and in one cell of its face, in B₆, B₃ at 1.4 Å, Hf at 2.1 Å, B₃ at 2.8 Å"], "other_endings": ["in the same DFT with HfB₁₂ ending in B₃, Hf at 0.7 Å, B₃ at 1.4 Å, B₆ at 2.8 Å, which ranks 0.00 J/m² behind: contact potential +0.72 eV and work of separation 0.99 J/m², with a bare work function of 5.20 eV for HfB₁₂ and B–Te nearest across (its joined cell's furthest atom, of B, moved 0.38 Å)", "another pair of endings ties with the first, in this ranking or in the potential's alone, so its values could have come first"], "bonding": "shortest distance across 2.28 Å (B–Te, the film's atom first); contacts within 1.17 times their covalent radii and 0.7 Å of both atoms' shortest: B–Te 11.1 per nm² at 2.28–2.55 Å", "structure": {"cell_A": [[-2.021, 10.503, 0.0], [-8.085, -7.002, 0.0], [0.0, 0.0, 40.32]], "symbols": "Te Pt Te Te Pt Te Te Pt Te Te Pt Te Te Pt Te Te Pt Te Te Pt Te Te Pt Te Te Pt Te Te Pt Te Te Pt Te Te Pt Te Te Pt Te Te Pt Te Te Pt Te Te Pt Te Te Pt Te Te Pt Te Te Pt Te Te Pt Te Te Pt Te B B B Hf B B B B B B B B B B B B Hf B B B B B B B B B B B B Hf B B B B B B B B B B B B Hf B B B B B B B B B B B B Hf B B B B B B B B B B B B Hf B B B B B B B B B B B B Hf B B B B B B B B B B B B Hf B B B B B B B B B B B B Hf B B B B B B B B B B B B Hf B B B B B B B B B B B B Hf B B B B B B B B B B B B Hf B B B B B B B B B", "substrate_atoms": 63, "positions_from_the_learned_potential_A": [[-4.05, -2.34, 6.8], [-6.07, -3.51, 8.18], [-6.07, -1.17, 9.54], [-4.04, -2.33, 12.19], [-6.06, -3.5, 13.55], [-6.06, -1.17, 14.91], [-4.08, -2.3, 17.59], [-6.09, -3.49, 18.92], [-6.15, -1.03, 20.5], [-6.07, 1.16, 6.8], [-8.09, -0.0, 8.18], [-8.09, 2.33, 9.54], [-6.06, 1.17, 12.19], [-8.08, -0.0, 13.55], [-8.08, 2.33, 14.91], [-6.04, 1.13, 17.63], [-8.07, 0.01, 18.96], [-8.09, 2.35, 20.32], [-2.03, 1.16, 6.8], [-4.05, -0.0, 8.18], [-4.05, 2.33, 9.54], [-2.02, 1.17, 12.19], [-4.04, -0.0, 13.55], [-4.04, 2.33, 14.91], [-1.99, 1.13, 17.47], [-4.0, -0.01, 18.97], [-3.93, 2.39, 20.22], [-4.05, 4.66, 6.8], [-6.07, 3.5, 8.18], [-6.07, 5.83, 9.54], [-4.04, 4.67, 12.19], [-6.06, 3.5, 13.55], [-6.06, 5.83, 14.91], [-4.06, 4.67, 17.43], [-6.06, 3.5, 18.85], [-6.09, 5.76, 20.23], [-8.09, 4.66, 6.8], [-2.02, 10.5, 8.18], [-8.09, -4.67, 9.54], [-8.08, 4.67, 12.19], [0.0, 0.0, 13.55], [-8.08, -4.67, 14.91], [-8.08, 4.64, 17.49], [-10.08, 3.49, 18.86], [-8.14, -4.61, 20.2], [-8.09, -2.34, 6.8], [-2.02, 3.5, 8.18], [-2.03, 5.83, 9.54], [-8.08, -2.33, 12.19], [-2.02, 3.5, 13.55], [-2.02, 5.83, 14.91], [-8.03, -2.33, 17.55], [-2.02, 3.5, 18.77], [-2.09, 5.85, 20.15], [-2.03, 8.16, 6.8], [-4.05, 7.0, 8.18], [-2.03, -1.17, 9.54], [-2.02, 8.17, 12.19], [-4.04, 7.0, 13.55], [-2.02, -1.17, 14.91], [-1.97, 8.18, 17.5], [-4.05, 6.98, 18.8], [-1.96, -1.24, 20.21], [-2.61, 2.27, 33.5], [-1.09, 1.75, 33.52], [-1.39, 3.32, 33.52], [-2.74, -0.47, 32.63], [-3.74, 2.06, 32.32], [-5.41, 2.64, 32.32], [-5.07, 0.9, 32.32], [-2.07, 4.18, 30.85], [-3.37, 3.05, 30.85], [-8.44, -3.42, 30.85], [-8.11, -5.11, 30.85], [-3.03, 1.27, 30.85], [-1.4, 0.7, 30.85], [-5.76, 1.67, 29.4], [-4.06, 1.08, 29.41], [-4.4, 2.85, 29.4], [-1.71, 2.44, 28.74], [-6.75, 1.47, 28.07], [-3.4, 0.32, 28.07], [-4.07, 3.8, 28.07], [-8.13, -5.16, 26.63], [-1.35, 0.72, 26.63], [-3.39, 3.0, 26.63], [-3.06, 1.31, 26.63], [-6.06, 0.68, 26.63], [-4.43, 0.12, 26.63], [-7.89, -4.06, 25.14], [-3.15, 3.92, 25.15], [-2.34, 0.47, 25.18], [-4.7, 1.88, 24.72], [-0.83, 2.93, 23.72], [-2.6, 2.99, 23.79], [-1.82, 1.41, 23.86], [-3.16, 1.22, 22.71], [-4.51, 0.1, 22.74], [-6.49, 2.35, 22.22], [-6.15, 0.66, 22.25], [-5.28, 3.53, 22.57], [-3.65, 2.95, 22.42], [-7.66, 4.02, 33.5], [-6.14, 3.5, 33.52], [-6.44, 5.07, 33.52], [-7.79, 1.28, 32.63], [-8.79, 3.81, 32.32], [-0.35, 0.89, 32.32], [-2.04, 9.65, 32.32], [-7.12, 5.93, 30.85], [-8.43, 4.8, 30.85], [-5.41, 5.34, 30.85], [-5.08, 3.64, 30.85], [-8.08, 3.02, 30.85], [-6.45, 2.45, 30.85], [-0.71, -0.08, 29.4], [-9.11, 2.83, 29.41], [-7.43, -5.91, 29.4], [-6.76, 4.2, 28.74], [-1.7, -0.28, 28.07], [-8.45, 2.07, 28.07], [-7.1, -4.96, 28.07], [-5.1, 3.59, 26.63], [-6.4, 2.47, 26.63], [-8.44, 4.75, 26.63], [-8.12, 3.06, 26.63], [-3.02, 9.44, 26.63], [-9.49, 1.87, 26.63], [-4.81, 4.69, 25.15], [-6.24, -4.8, 25.17], [-7.32, 2.27, 25.16], [-9.87, 3.42, 24.59], [-5.93, 4.71, 23.79], [-7.67, 4.73, 23.87], [-6.81, 3.15, 23.76], [-8.19, 3.11, 22.58], [-9.47, 1.87, 22.45], [-1.44, 0.58, 22.4], [-3.02, 9.44, 22.33], [-8.23, -5.26, 22.5], [-8.62, 4.76, 22.46], [-3.62, 7.52, 33.5], [-2.1, 7.0, 33.52], [-2.4, 8.57, 33.52], [-3.75, 4.78, 32.63], [-4.75, 7.31, 32.32], [-4.4, -2.62, 32.32], [-6.08, 6.15, 32.32], [-3.08, 9.43, 30.85], [-4.38, 8.3, 30.85], [-9.45, 1.84, 30.85], [-9.13, 0.14, 30.85], [-4.04, 6.52, 30.85], [-2.41, 5.95, 30.85], [-4.75, -3.58, 29.4], [-5.07, 6.33, 29.41], [-3.39, -2.41, 29.4], [-2.72, 7.7, 28.74], [-5.74, -3.78, 28.07], [-4.41, 5.57, 28.07], [-3.06, -1.46, 28.07], [-9.14, 0.09, 26.63], [-2.36, 5.97, 26.63], [-4.4, 8.25, 26.63], [-4.07, 6.56, 26.63], [-7.07, 5.94, 26.63], [-5.45, 5.37, 26.63], [-8.72, 1.12, 25.21], [-2.02, -1.3, 25.17], [-3.33, 5.73, 25.16], [-5.57, 7.15, 24.67], [-1.67, 7.95, 23.92], [-3.37, 8.45, 23.79], [-2.89, 6.68, 23.8], [-4.02, 6.48, 22.4], [-5.31, 5.37, 22.32], [-5.32, -2.82, 22.74], [-7.07, 5.95, 22.8], [-3.99, -1.77, 22.43], [-4.42, 8.16, 22.34], [-6.65, -1.23, 33.5], [-5.13, -1.75, 33.52], [-5.43, -0.18, 33.52], [-6.78, -3.97, 32.63], [-7.78, -1.44, 32.32], [-1.36, 6.14, 32.32], [-1.03, 4.4, 32.32], [-6.11, 0.68, 30.85], [-7.42, -0.45, 30.85], [-4.4, 0.09, 30.85], [-4.07, -1.61, 30.85], [-7.07, -2.23, 30.85], [-5.44, -2.8, 30.85], [-1.72, 5.17, 29.4], [-8.1, -2.42, 29.41], [-8.44, -0.65, 29.4], [-5.75, -1.06, 28.74], [-2.71, 4.98, 28.07], [-7.44, -3.18, 28.07], [-8.12, 0.3, 28.07], [-4.09, -1.66, 26.63], [-5.39, -2.78, 26.63], [-7.43, -0.5, 26.63], [-7.1, -2.19, 26.63], [-2.01, 4.19, 26.63], [-8.48, -3.38, 26.63], [-3.73, -0.74, 25.18], [-6.99, 0.51, 25.16], [-6.5, -2.95, 25.15], [-8.87, -1.57, 24.72], [-4.75, -1.23, 23.86], [-6.11, -0.12, 23.8], [-6.43, -1.86, 23.8], [-7.06, -2.35, 22.28], [-8.41, -3.42, 22.17], [-2.27, 5.78, 22.39], [-1.94, 4.08, 22.58], [-9.07, -0.01, 22.66], [-7.43, -0.63, 22.73]], "relaxed_positions_A": [[-4.05, -2.34, 6.8], [-6.07, -3.51, 8.18], [-6.07, -1.17, 9.54], [-4.04, -2.33, 12.19], [-6.06, -3.5, 13.55], [-6.06, -1.17, 14.91], [-4.09, -2.31, 17.54], [-6.09, -3.49, 18.86], [-6.16, -1.07, 20.51], [-6.07, 1.16, 6.8], [-8.09, -0.0, 8.18], [-8.09, 2.33, 9.54], [-6.06, 1.17, 12.19], [-8.08, 0.0, 13.55], [-8.08, 2.33, 14.91], [-6.01, 1.14, 17.57], [-8.07, 0.04, 18.92], [-8.03, 2.41, 20.21], [-2.03, 1.16, 6.8], [-4.05, -0.0, 8.18], [-4.05, 2.33, 9.54], [-2.02, 1.17, 12.19], [-4.04, 0.0, 13.55], [-4.04, 2.33, 14.91], [-2.01, 1.15, 17.44], [-3.99, -0.01, 18.91], [-3.96, 2.38, 20.24], [-4.05, 4.66, 6.8], [-6.07, 3.5, 8.18], [-6.07, 5.83, 9.54], [-4.04, 4.67, 12.19], [-6.06, 3.5, 13.55], [-6.06, 5.83, 14.91], [-4.04, 4.69, 17.42], [-6.06, 3.54, 18.77], [-6.09, 5.78, 20.21], [-8.09, 4.66, 6.8], [-2.02, 10.5, 8.18], [-8.09, -4.67, 9.54], [-8.08, 4.67, 12.19], [0.0, 0.0, 13.55], [-8.08, -4.67, 14.91], [-8.1, 4.67, 17.39], [-10.09, 3.51, 18.81], [-8.14, -4.64, 20.15], [-8.09, -2.34, 6.8], [-2.02, 3.5, 8.18], [-2.03, 5.83, 9.54], [-8.08, -2.33, 12.19], [-2.02, 3.5, 13.55], [-2.02, 5.83, 14.91], [-8.06, -2.26, 17.54], [-2.03, 3.5, 18.78], [-2.07, 5.88, 20.19], [-2.03, 8.16, 6.8], [-4.05, 7.0, 8.18], [-2.03, -1.17, 9.54], [-2.02, 8.17, 12.19], [-4.04, 7.0, 13.55], [-2.02, -1.17, 14.91], [-1.99, 8.19, 17.46], [-4.03, 7.01, 18.8], [-1.96, -1.2, 20.2], [-2.67, 2.24, 33.52], [-1.15, 1.72, 33.53], [-1.45, 3.3, 33.53], [-2.8, -0.5, 32.64], [-3.8, 2.03, 32.33], [-5.47, 2.61, 32.33], [-5.14, 0.87, 32.33], [-2.13, 4.15, 30.86], [-3.44, 3.02, 30.86], [-8.5, -3.44, 30.86], [-8.18, -5.14, 30.86], [-3.09, 1.24, 30.86], [-1.46, 0.67, 30.86], [-5.83, 1.64, 29.42], [-4.12, 1.05, 29.42], [-4.46, 2.82, 29.42], [-1.77, 2.42, 28.75], [-6.81, 1.45, 28.08], [-3.46, 0.29, 28.08], [-4.14, 3.77, 28.08], [-8.2, -5.19, 26.64], [-1.41, 0.69, 26.64], [-3.45, 2.97, 26.64], [-3.13, 1.28, 26.64], [-6.12, 0.66, 26.64], [-4.5, 0.1, 26.64], [-7.94, -4.16, 25.16], [-3.2, 3.95, 25.21], [-2.44, 0.45, 25.21], [-4.64, 1.85, 24.55], [-0.84, 2.74, 23.74], [-2.53, 3.13, 23.89], [-2.08, 1.41, 23.89], [-3.24, 1.11, 22.55], [-4.57, 0.03, 22.69], [-6.5, 2.31, 22.25], [-6.2, 0.62, 22.28], [-5.28, 3.48, 22.57], [-3.62, 2.93, 22.5], [-7.73, 3.99, 33.52], [-6.2, 3.47, 33.53], [-6.51, 5.05, 33.53], [-7.86, 1.25, 32.64], [-8.86, 3.78, 32.33], [-0.42, 0.86, 32.33], [-2.11, 9.62, 32.33], [-7.19, 5.9, 30.86], [-8.49, 4.77, 30.86], [-5.47, 5.31, 30.86], [-5.15, 3.61, 30.86], [-8.15, 2.99, 30.86], [-6.52, 2.42, 30.86], [-0.77, -0.11, 29.42], [-9.18, 2.8, 29.42], [-7.5, -5.93, 29.42], [-6.83, 4.17, 28.75], [-1.76, -0.3, 28.08], [-8.52, 2.04, 28.08], [-7.17, -4.98, 28.08], [-5.17, 3.56, 26.64], [-6.46, 2.44, 26.64], [-8.5, 4.72, 26.64], [-8.18, 3.03, 26.64], [-3.09, 9.41, 26.64], [-9.55, 1.85, 26.64], [-4.87, 4.66, 25.17], [-6.25, -4.79, 25.21], [-7.41, 2.26, 25.16], [-9.98, 3.43, 24.43], [-5.96, 4.63, 23.8], [-7.69, 4.79, 23.92], [-6.94, 3.14, 23.76], [-8.22, 2.99, 22.45], [-9.51, 1.81, 22.44], [-1.49, 0.58, 22.43], [-3.07, 9.38, 22.36], [-8.23, -5.31, 22.41], [-8.63, 4.67, 22.48], [-3.68, 7.49, 33.52], [-2.16, 6.97, 33.53], [-2.47, 8.55, 33.53], [-3.81, 4.75, 32.64], [-4.81, 7.28, 32.33], [-4.46, -2.64, 32.33], [-6.15, 6.12, 32.33], [-3.14, 9.4, 30.86], [-4.45, 8.27, 30.86], [-9.51, 1.81, 30.86], [-9.19, 0.11, 30.86], [-4.1, 6.49, 30.86], [-2.47, 5.92, 30.86], [-4.82, -3.61, 29.42], [-5.13, 6.3, 29.42], [-3.45, -2.43, 29.42], [-2.78, 7.67, 28.75], [-5.8, -3.8, 28.08], [-4.47, 5.54, 28.08], [-3.13, -1.48, 28.08], [-9.21, 0.06, 26.64], [-2.42, 5.94, 26.64], [-4.46, 8.22, 26.64], [-4.14, 6.54, 26.64], [-7.13, 5.91, 26.64], [-5.51, 5.35, 26.64], [-8.78, 1.08, 25.23], [-2.07, -1.31, 25.19], [-3.43, 5.74, 25.18], [-5.57, 7.09, 24.51], [-1.74, 7.89, 23.93], [-3.43, 8.43, 23.83], [-3.04, 6.69, 23.84], [-4.08, 6.44, 22.38], [-5.34, 5.31, 22.33], [-5.38, -2.88, 22.67], [-7.1, 5.9, 22.73], [-4.05, -1.83, 22.46], [-4.45, 8.12, 22.38], [-6.72, -1.26, 33.52], [-5.19, -1.78, 33.53], [-5.5, -0.21, 33.53], [-6.84, -4.0, 32.64], [-7.85, -1.47, 32.33], [-1.43, 6.11, 32.33], [-1.09, 4.37, 32.33], [-6.18, 0.65, 30.86], [-7.48, -0.48, 30.86], [-4.46, 0.06, 30.86], [-4.14, -1.64, 30.86], [-7.14, -2.26, 30.86], [-5.51, -2.83, 30.86], [-1.78, 5.14, 29.42], [-8.17, -2.45, 29.42], [-8.51, -0.68, 29.42], [-5.81, -1.08, 28.75], [-2.77, 4.95, 28.08], [-7.51, -3.21, 28.08], [-8.18, 0.27, 28.08], [-4.16, -1.69, 26.64], [-5.45, -2.81, 26.64], [-7.49, -0.53, 26.64], [-7.17, -2.22, 26.64], [-2.08, 4.16, 26.64], [-8.54, -3.41, 26.64], [-3.78, -0.8, 25.2], [-7.02, 0.52, 25.18], [-6.6, -2.97, 25.17], [-9.07, -1.73, 24.55], [-4.79, -1.23, 23.88], [-6.18, -0.17, 23.82], [-6.46, -1.92, 23.81], [-7.12, -2.4, 22.29], [-8.48, -3.46, 22.21], [-2.37, 5.76, 22.45], [-2.02, 4.05, 22.51], [-9.1, -0.04, 22.64], [-7.48, -0.65, 22.74]], "largest_force_eV_per_A": 0.072}, "run_times": ["structure search with the learned potential PET-MAD and D3 (219 atoms): 1,041 s on 16 vCPUs (AMD EPYC).", "r²SCAN+rVV10 relaxation of a slab in our DFT code, 6 runs (63 to 219 atoms): 44 to 1,572 s each on 16 vCPUs (AMD EPYC, Intel Xeon).", "r²SCAN+rVV10 single point of a slab in our DFT code, 5 runs (63 to 219 atoms): 51 to 594 s each on 16 vCPUs (AMD EPYC, Intel Xeon)."]}